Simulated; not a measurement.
{"formula": "TiRhPdAu", "space_group": "Pmmm", "property": "electric field gradients and quadrupole couplings", "method": {"name": "r²SCAN", "program": "our DFT code", "known_error": "These runs use's own PAW data, which differ from the ground state's."}, "notes": ["The gradients are for atoms at rest. Vzz is the tensor's principal value of largest size. A coupling is the size of eQVzz/h, for the isotope's tabulated quadrupole moment Q (Stone, IAEA, INDC(NDS)-0833, 2021).", "Spin–orbit coupling is left out, which can move the gradients at and beside Au. In our tests it moved some heavy elements' by next to nothing, and Bi's in Bi₂Se₃ by over half."], "caution": "Some of these results are doubtful; see the notes after them.", "structure": {"cell": {"a": 3.756, "b": 3.906, "c": 4.109}, "sites": [["Ti", "1a", 0, 0, 0], ["Rh", "1f", 0.5, 0.5, 0], ["Pd", "1d", 0.5, 0, 0.5], ["Au", "1g", 0, 0.5, 0.5]], "relaxed_in": "r²SCAN", "starting_structure": "a calculated one from the Alexandria database"}, "values": {"sites": {"Ti": {"Vzz_1e21_V_per_m2": 0.95, "asymmetry": 0.36, "isotope": "49Ti", "quadrupole_coupling_size_MHz": 5.66, "highest_NQR_line_MHz": 1.2}, "Rh": {"Vzz_1e21_V_per_m2": -7.52, "asymmetry": 0.08}, "Pd": {"Vzz_1e21_V_per_m2": -6.29, "asymmetry": 0.63, "isotope": "105Pd", "quadrupole_coupling_size_MHz": 100, "highest_NQR_line_MHz": 28.2}, "Au": {"Vzz_1e21_V_per_m2": -9.21, "asymmetry": 0.92, "Vzz_axis": "along a", "isotope": "197Au", "quadrupole_coupling_size_MHz": 122, "highest_NQR_line_MHz": 69.0}}}, "ground_state": {"method": "r²SCAN", "program": "our DFT code", "energy_above_hull_meV_per_atom": 9, "magnetic_order": "none"}, "notes_on_the_results": {"notes": ["By Löwdin's projections in our DFT code, Au's d orbitals hold 9.58 electrons, and dxy + dx²−y² − (dxz + dyz)/2 − dz² is −0.04, with z along the axis of Vzz. These counts move charge from anions to cations, so they compare only between sites with like neighbours, and to about 0.03 electron. A positive imbalance makes Vzz more positive, but uneven p orbitals, which aren't counted, often outweigh it.", "The gradient at Pd is what is left of large parts that cancel. In our repeats of gradients over 0.3 × 10²¹ V/m² that passed our other checks, our DFT code's and VASP's sizes differed by over a quarter at 3 of 36 sites of Pd.", "The gradient at Au is less sure than the known error says. Those of linear gold(I) were 11 to 38% too small, and those of square-planar gold(III) up to 1.9 mm/s off, most of all where the measured one is near zero.", "At Ti, Rh and Pd, a coarser mesh of k-points may change the gradient by up to a quarter, or by 0.04 × 10²¹ V/m² where it is small.", "Where the asymmetry is near 1, Vzz's sign and axis say little."]}, "run_times": {"this_property": ["Our DFT code, r²SCAN single point with electric field gradients (4 atoms, 15,960 k-points): 1.8 min on 4 vCPUs (Intel Xeon).", "Our DFT code, r²SCAN single point with electric field gradients on a coarser k-mesh as a check (4 atoms, 6,300 k-points): 64 s on 4 vCPUs (Intel Xeon).", "Our DFT code, r²SCAN single point (4 atoms, 3,432 k-points): 36 s on 4 vCPUs (AMD EPYC).", "Together these used 14 vCPU-minutes."]}}